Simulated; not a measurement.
{"formula": "MnIrSn", "space_group": "F-43m", "property": "relaxed structure and ground state", "method": {"name": "r²SCAN", "program": "ABINIT 10.8.3", "in_general": "The crystal is relaxed with density functional theory in ABINIT, a plane-wave PAW code, using r²SCAN, a meta-GGA functional, with spin. DFT starts from a learned potential's guess (PET-MAD or PET-OMat) where that lies near the starting structure, and from the starting structure too where the guess goes far. A few collinear magnetic orders are tried wherever a moment survives, and the relaxation keeps the starting symmetry unless such an order lowers it. All this is at 0 K, for perfectly ordered crystals, without zero-point energy, spin–orbit coupling, a Hubbard U or long-range dispersion forces. ABINIT's PAW files are the JTH set, which was made with PBE.", "caveats": ["Grey tin, the reference for Sn, really lies about 0.02 eV per atom below white tin, the metal (Mehl et al., arXiv:2010.07168), and r²SCAN makes that 0.13. So a metal's formation energy can be about 0.1 eV too high for each Sn atom, as our fit to measured intermetallics also finds, with a wide scatter. That changes its energy above competing phases only as far as elemental Sn is one of those competing phases.", "In our tests r²SCAN made most magnetic metals' net moments too large, a few by over half. A weak moment can be several times too large, and even a large one may not be real."]}, "notes": ["Grey tin, the reference for Sn, really lies about 0.02 eV per atom below white tin, the metal (Mehl et al., arXiv:2010.07168), and r²SCAN makes that 0.13. So a metal's formation energy can be about 0.1 eV too high for each Sn atom, as our fit to measured intermetallics also finds, with a wide scatter. That changes its energy above competing phases only as far as elemental Sn is one of those competing phases.", "In our tests r²SCAN made most magnetic metals' net moments too large, a few by over half. A weak moment can be several times too large, and even a large one may not be real."], "values": {"volume_Å3_per_atom": 19.3, "density_g_per_cm3": 10.49, "formation_energy_eV_per_atom": -0.336, "band_gap_eV": 0.0, "magnetic_order": "antiferromagnetic", "net_spin_moment_μB_per_formula_unit": 0.0, "largest_atomic_spin_moment_μB": 3.91}, "structure": {"cell": {"a": 6.141}, "sites": [["Mn", "4a", 0, 0, 0], ["Ir", "4c", 0.25, 0.25, 0.25], ["Sn", "4b", 0.5, 0.5, 0.5]], "relaxed_in": "r²SCAN", "starting_structure": "a calculated one from the Open Quantum Materials Database", "before_relaxation": {"space_group": "F-43m", "cell": {"a": 6.149}, "sites": [["Mn", "4a", 0, 0, 0], ["Ir", "4c", 0.25, 0.25, 0.25], ["Sn", "4b", 0.5, 0.5, 0.5]]}}, "notes_on_the_results": {"notes": ["Relaxed MnIrSn: space group F-43m, 3 atoms in the primitive cell, 19.30 Å³ per atom, 10.49 g/cm³", "Neighbours: Mn has 4 Ir at 2.66 Å and 6 Sn at 3.07 Å. Ir has 4 Mn at 2.66 Å and 4 Sn at 2.66 Å. Sn has 4 Ir at 2.66 Å and 6 Mn at 3.07 Å.", "Formation energy: −0.336 eV per atom, from antiferromagnetic δ-Mn (space group Im-3m, lower in r²SCAN than its usual form), fcc Ir (space group Fm-3m) and grey Sn (space group Fd-3m).", "Magnetism: antiferromagnetic, with no net moment. Spins are opposed in half of the Mn–Mn pairs at 4.34 Å and in all at 6.14 Å. The spins form alternating (111) layers, 3.5 Å apart. The moments within atomic spheres, whose radii are about 0.4 of each atom's shortest bond and so grow with it, are Mn ±3.91, Ir ±0.05 μB.", "This is the lowest state found from six collinear starts. On the structure relaxed from parallel spins, rougher runs with fewer k-points give the states these energies in meV per Mn, by the share of Mn–Mn pairs that are opposed: this order (half at 4.35 Å and all at 6.15 Å), −168; 2/3 at 4.35 Å and none at 6.15 Å, −167; 2/3 at 4.35 Å and 1/3 at 6.15 Å, −157; 7/12 at 4.35 Å and half at 6.15 Å, −139; parallel, 0. With each relaxed and with the full k-points, this state lies 172 meV per Mn below parallel spins. The list leaves out further states, from −103 up.", "This order strains the crystal by up to 0.4% and shifts atoms by up to 0.04 Å, which is averaged out in the structure above.", "Band gap (r²SCAN): none, so it is a metal. The density of states at the Fermi level, averaged over about 0.1 eV, is 0.43 per eV per atom."]}, "run_times": {"this_calculation": ["The learned potential PET-OMat, first guess at the structure, which DFT may not use (3 atoms): 10 s on 4 vCPUs (AMD EPYC).", "ABINIT, r²SCAN single point, 12 runs (spin-polarised): from 1.7 min (3 atoms, 432 k-points, light settings) to 2.5 h (6 atoms, 256 k-points, light settings) on 16 vCPUs, summing to 6.9 h.", "The learned potential PET-OMat, finite-difference Hessian to precondition DFT's relaxation, 3 runs: from 9 s (3 atoms) to 11 s (6 atoms) on 4 vCPUs (AMD EPYC), summing to 30 s.", "ABINIT, r²SCAN relaxation, 3 runs (spin-polarised): from 2.4 min (3 atoms, 7×7×7 k-mesh, 3 steps) to 2.7 h (6 atoms, 196 k-points, 5 steps) on 16 vCPUs (AMD EPYC), summing to 2.8 h.", "ABINIT, r²SCAN single point with band energies (6 atoms, 500 k-points, bands at 98 k-points, spin-polarised): 24 min on 16 vCPUs (AMD EPYC).", "Together these used 162 vCPU-hours."]}}